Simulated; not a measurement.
{"formula": "AuIrS2", "space_group": "R-3m", "property": "electronic permittivity and Born charges", "method": {"name": "HSE06 perturbation theory, with the ions held, on the structure from r²SCAN", "program": "dft", "known_error": "In our tests of HSE06 on 19 crystals without moments, the electronic permittivity was typically 2% from the measured one, and at worst 35% too low."}, "notes": ["The indices and the reflectance, at normal incidence, hold well below the gap and above the vibrations, and the polarisability is by Clausius and Mossotti's relation. A single permittivity is a mean over directions, and the single index and the reflectance follow from the mean electronic permittivity. The principal indices are listed lowest first, and the birefringence is their spread.", "Tensors have x along a and y in the plane of a and b, and a Born tensor is that of the atom at its site's listed position, with a row for each direction of the field.", "The structure's stability wasn't tested in HSE06.", "The values leave out spin–orbit coupling.", "The remaining notes are on the crystal's structure and ground state.", "The gap in r²SCAN is typically 20 to 30% too narrow, by our tests."], "caution": "Some of these results are doubtful; see the notes after them.", "values": {"electronic_permittivity": 9.23, "refractive_index": 3.04, "principal_refractive_indices": [3.021, 3.021, 3.072], "birefringence": 0.05, "reflectance_below_the_gap": 0.255, "electronic_polarisability_Å3_per_formula_unit": 13.4, "electronic_permittivity_tensor": [[9.13, 0, 0], [0, 9.13, 0], [0, 0, 9.43]], "born_charges_e": [{"site": "Au", "mean": -0.06, "tensor": [[-0.39, 0, 0], [0, -0.39, 0], [0, 0, 0.61]]}, {"site": "Ir", "mean": 0.02, "tensor": [[0.65, 0, 0], [0, 0.65, 0], [0, 0, -1.24]]}, {"site": "S", "mean": 0.02, "tensor": [[-0.13, 0, 0], [0, -0.13, 0], [0, 0, 0.31]]}]}, "structure": {"cell": {"a": 3.582, "c": 20.759}, "sites": [["Au", "3a", 0, 0, 0], ["Ir", "3b", 0, 0, 0.5], ["S", "6c", 0, 0, 0.1109]], "relaxed_in": "r²SCAN", "starting_structure": "a calculated one from the Open Quantum Materials Database"}, "ground_state": {"method": "r²SCAN", "program": "dft", "energy_above_hull_meV_per_atom": 0, "magnetic_order": "none"}, "notes_on_the_results": {"notes": ["Those differ slightly, which adds to the error of any difference between the runs, and can by itself fail a check.", "The field's first k-mesh was too coarse, so HSE06's response is from a finer one.", "Where the gap without exact exchange is narrow or closed, as it is here, HSE06's electronic permittivity can be far off."]}, "run_times": {"this_property": ["HSE06 single point (4 atoms, 64 k-points): 7 s on 16 vCPUs (AMD EPYC).", "HSE06 DFPT permittivity and Born charges with their ground state (4 atoms, 64 k-points): 2.7 min on 16 vCPUs (AMD EPYC).", "HSE06 DFPT permittivity and Born charges with their ground state (4 atoms, 256 k-points, further k-points of its own for the field's response): 43 s on 16 vCPUs (AMD EPYC).", "Together these used 57 vCPU-minutes."]}}